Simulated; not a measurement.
{"material": "amorphous Ti₁O₁.₇₁N₀.₁₉ on 4H-SiC", "family": "amorphous insulators on GaN and silicon carbide", "design": {"channel": "4H-SiC", "host": "Ti", "guest": null, "share": 0.3, "nitrogen": 0.1}, "what": "one periodic stack of amorphous Ti₁O₁.₇₁N₀.₁₉ and 4H-SiC(0001), with two interfaces", "formula": "Ti34C120H24N8O68Si120", "method": "Quenched from the melt with the learned potential PET-MAD, and partly relaxed in r²SCAN with the channel's inner planes held. The barriers use this stack's line-up, HSE06 edges for the channel, and dielectric-dependent PBE0 edges for the vibrating glass. The channel is two mirrored halves, whose backs are capped with hydrogen and face each other across a gap.", "check_against_measurements": {"summary": "Barriers for holes were compared with 18 photoemission values from three groups, mostly of simple oxides on GaN. A change of insulator within one group's values was 0.63 eV off, against 1.03 eV for predicting no change, but among the metal oxides alone it was hardly better than predicting no change. Barriers for electrons failed the same check (1.6 eV off, no better than no change), and oxynitrides, the interface's own dipole and the other properties are unchecked.", "properties": {"barrier for holes": {"bar": "missed, with an error in a change of 0.63 eV, where 0.5 was allowed and predicting no change gives 1.03", "least_change_taken_as_resolved": "0.65 eV"}}, "failed": {"barrier for electrons": "an error in a change of 1.63 eV, against a bar of 0.50 and 1.60 for predicting no change"}}, "known_limit": "Against 12 measured cases on GaN and SiC, ten of this method's conduction edges were within about 0.8 eV, as often high as low. MgO's was about 3 eV too low, and that of an oxide of Al and Ti 1.5 eV too high. So a change in the barrier for electrons between insulators was no better than predicting none.", "caveats": ["By our own rule, a cell is partly crystallised if its cations' strongest Bragg peak is over half a perfect crystal's. Glassy ones have 0.15 to 0.4 of it, and some lie between.", "The hybrid's gaps of these glasses can miss those of real films by about 2 eV either way. Silica's is 9.9 eV against a measured 8.9 (Afanas'ev and Stesmans, 2000), and MgO's barriers on GaN are 2.3 eV for holes and 0.1 for electrons, against a measured 1.2 and 2.8 (Supardan and colleagues, 2019)."], "quench_ps": 13.8, "partly_crystallised": false, "strongest_bragg_peak_of_the_cations": 0.325, "barriers_ev": {"electrons": -0.711, "holes": 1.485}, "r2scan_gap_at_one_k_point_ev": 1.558, "largest_force_left_ev_angstrom": 0.253, "structure_from_learned_potential": {"lattice_angstrom": [[9.228, 5.328, 0.0], [-9.228, 5.328, 0.0], [0.0, 0.0, 44.496]], "sites_fractional": [["Si", 0.0026, 0.5054, 0.6152], ["Si", 0.1659, 0.8377, 0.6154], ["Si", 0.9981, 0.0032, 0.6154], ["Si", 0.165, 0.3341, 0.6164], ["Si", 0.3343, 0.6748, 0.6166], ["Si", 0.3312, 0.1692, 0.6162], ["Si", 0.501, 0.5046, 0.6158], ["Si", 0.6651, 0.8394, 0.6161], ["Si", 0.4976, 0.0031, 0.6167], ["Si", 0.6668, 0.3387, 0.6167], ["Si", 0.834, 0.6721, 0.6166], ["Si", 0.8353, 0.1705, 0.616], ["C", 0.1677, 0.6719, 0.6015], ["C", 0.3328, 0.0037, 0.6017], ["C", 0.1656, 0.1694, 0.6018], ["C", 0.3322, 0.5038, 0.6033], ["C", 0.4993, 0.8379, 0.6015], ["C", 0.4988, 0.3356, 0.602], ["C", 0.6669, 0.6719, 0.6019], ["C", 0.8329, 0.0032, 0.6013], ["C", 0.6664, 0.1702, 0.6032], ["C", 0.8342, 0.5039, 0.602], ["C", 0.9997, 0.8372, 0.6017], ["C", 0.001, 0.3372, 0.6015], ["Si", 0.167, 0.6677, 0.5593], ["Si", 0.3333, 0.0005, 0.5594], ["Si", 0.1665, 0.1671, 0.5594], ["Si", 0.3331, 0.5008, 0.5599], ["Si", 0.4998, 0.8341, 0.5594], ["Si", 0.4998, 0.3335, 0.5596], ["Si", 0.6668, 0.6676, 0.5596], ["Si", 0.8331, 0.0003, 0.5593], ["Si", 0.6664, 0.1672, 0.56], ["Si", 0.8333, 0.5006, 0.5596], ["Si", 0.9997, 0.8338, 0.5593], ["Si", 0.0002, 0.3338, 0.5593], ["C", 0.1667, 0.5, 0.5453], ["C", 0.3333, 0.8333, 0.5453], ["C", 0.1667, 1.0, 0.5453], ["C", 0.3333, 0.3333, 0.5453], ["C", 0.5, 0.6667, 0.5453], ["C", 0.5, 0.1667, 0.5453], ["C", 0.6667, 0.5, 0.5453], ["C", 0.8333, 0.8333, 0.5453], ["C", 0.6667, 1.0, 0.5453], ["C", 0.8333, 0.3333, 0.5453], ["C", 0.0, 0.6667, 0.5453], ["C", 0.0, 0.1667, 0.5453], ["Si", 0.1667, 0.5, 0.5027], ["Si", 0.3333, 0.8333, 0.5027], ["Si", 0.1667, 1.0, 0.5027], ["Si", 0.3333, 0.3333, 0.5027], ["Si", 0.5, 0.6667, 0.5027], ["Si", 0.5, 0.1667, 0.5027], ["Si", 0.6667, 0.5, 0.5027], ["Si", 0.8333, 0.8333, 0.5027], ["Si", 0.6667, 1.0, 0.5027], ["Si", 0.8333, 0.3333, 0.5027], ["Si", 0.0, 0.6667, 0.5027], ["Si", 0.0, 0.1667, 0.5027], ["C", 0.1667, 0.6667, 0.4885], ["C", 0.3333, 0.0, 0.4885], ["C", 0.1667, 0.1667, 0.4885], ["C", 0.3333, 0.5, 0.4885], ["C", 0.5, 0.8333, 0.4885], ["C", 0.5, 0.3333, 0.4885], ["C", 0.6667, 0.6667, 0.4885], ["C", 0.8333, 0.0, 0.4885], ["C", 0.6667, 0.1667, 0.4885], ["C", 0.8333, 0.5, 0.4885], ["C", 0.0, 0.8333, 0.4885], ["C", 0.0, 0.3333, 0.4885], ["Si", 0.1667, 0.6667, 0.4461], ["Si", 0.3333, 0.0, 0.4461], ["Si", 0.1667, 0.1667, 0.4461], ["Si", 0.3333, 0.5, 0.4461], ["Si", 0.5, 0.8333, 0.4461], ["Si", 0.5, 0.3333, 0.4461], ["Si", 0.6667, 0.6667, 0.4461], ["Si", 0.8333, 0.0, 0.4461], ["Si", 0.6667, 0.1667, 0.4461], ["Si", 0.8333, 0.5, 0.4461], ["Si", 0.0, 0.8333, 0.4461], ["Si", 0.0, 0.3333, 0.4461], ["C", 1.0, 0.5, 0.4321], ["C", 0.1667, 0.8333, 0.4321], ["C", 0.0, 0.0, 0.4321], ["C", 0.1667, 0.3333, 0.4321], ["C", 0.3333, 0.6667, 0.4321], ["C", 0.3333, 0.1667, 0.4321], ["C", 0.5, 0.5, 0.4321], ["C", 0.6667, 0.8333, 0.4321], ["C", 0.5, 1.0, 0.4321], ["C", 0.6667, 0.3333, 0.4321], ["C", 0.8333, 0.6667, 0.4321], ["C", 0.8333, 0.1667, 0.4321], ["Si", 1.0, 0.5, 0.3895], ["Si", 0.1667, 0.8333, 0.3895], ["Si", 0.0, 0.0, 0.3895], ["Si", 0.1667, 0.3333, 0.3895], ["Si", 0.3333, 0.6667, 0.3895], ["Si", 0.3333, 0.1667, 0.3895], ["Si", 0.5, 0.5, 0.3895], ["Si", 0.6667, 0.8333, 0.3895], ["Si", 0.5, 1.0, 0.3895], ["Si", 0.6667, 0.3333, 0.3895], ["Si", 0.8333, 0.6667, 0.3895], ["Si", 0.8333, 0.1667, 0.3895], ["C", 0.1667, 0.6667, 0.3754], ["C", 0.3333, 0.0, 0.3754], ["C", 0.1667, 0.1667, 0.3754], ["C", 0.3333, 0.5, 0.3754], ["C", 0.5, 0.8333, 0.3754], ["C", 0.5, 0.3333, 0.3754], ["C", 0.6667, 0.6667, 0.3754], ["C", 0.8333, 0.0, 0.3754], ["C", 0.6667, 0.1667, 0.3754], ["C", 0.8333, 0.5, 0.3754], ["C", 0.0, 0.8333, 0.3754], ["C", 0.0, 0.3333, 0.3754], ["H", 0.1667, 0.6667, 0.3513], ["H", 0.3333, 0.0, 0.3513], ["H", 0.1667, 0.1667, 0.3513], ["H", 0.3333, 0.5, 0.3513], ["H", 0.5, 0.8333, 0.3513], ["H", 0.5, 0.3333, 0.3513], ["H", 0.6667, 0.6667, 0.3513], ["H", 0.8333, 0.0, 0.3513], ["H", 0.6667, 0.1667, 0.3513], ["H", 0.8333, 0.5, 0.3513], ["H", 0.0, 0.8333, 0.3513], ["H", 0.0, 0.3333, 0.3513], ["Si", 0.997, 0.4962, 0.9998], ["Si", 0.1627, 0.8346, 0.0003], ["Si", 0.9997, 0.0011, 0.0007], ["Si", 0.1627, 0.3314, 0.9995], ["Si", 0.3337, 0.6659, 0.9993], ["Si", 0.3321, 0.1667, 0.0011], ["Si", 0.4995, 0.4968, 0.0003], ["Si", 0.6654, 0.8362, 0.9995], ["Si", 0.4919, 0.9939, 0.9991], ["Si", 0.6624, 0.3303, 0.0006], ["Si", 0.8341, 0.671, 0.9997], ["Si", 0.8327, 0.1648, 0.0005], ["C", 0.165, 0.6661, 0.0128], ["C", 0.3307, 0.9994, 0.0145], ["C", 0.1659, 0.1673, 0.0144], ["C", 0.3314, 0.4983, 0.0133], ["C", 0.4981, 0.8323, 0.0141], ["C", 0.4981, 0.3315, 0.0154], ["C", 0.6649, 0.6678, 0.0132], ["C", 0.8324, 0.9991, 0.0145], ["C", 0.6631, 0.1623, 0.0131], ["C", 0.8312, 0.5001, 0.0132], ["C", 0.9988, 0.8348, 0.0151], ["C", 0.9978, 0.3317, 0.0148], ["Si", 0.1665, 0.6666, 0.056], ["Si", 0.3331, 1.0, 0.0567], ["Si", 0.1665, 0.1669, 0.0566], ["Si", 0.3328, 0.4996, 0.0561], ["Si", 0.4997, 0.8333, 0.0564], ["Si", 0.4995, 0.333, 0.057], ["Si", 0.6664, 0.6671, 0.0561], ["Si", 0.8331, 0.9996, 0.0567], ["Si", 0.6657, 0.1655, 0.0561], ["Si", 0.833, 0.5002, 0.0561], ["Si", 0.9999, 0.8337, 0.0569], ["Si", 0.9997, 0.333, 0.0567], ["C", 0.1667, 0.5, 0.0706], ["C", 0.3333, 0.8333, 0.0706], ["C", 0.1667, 1.0, 0.0706], ["C", 0.3333, 0.3333, 0.0706], ["C", 0.5, 0.6667, 0.0706], ["C", 0.5, 0.1667, 0.0706], ["C", 0.6667, 0.5, 0.0706], ["C", 0.8333, 0.8333, 0.0706], ["C", 0.6667, 1.0, 0.0706], ["C", 0.8333, 0.3333, 0.0706], ["C", 0.0, 0.6667, 0.0706], ["C", 0.0, 0.1667, 0.0706], ["Si", 0.1667, 0.5, 0.1132], ["Si", 0.3333, 0.8333, 0.1132], ["Si", 0.1667, 1.0, 0.1132], ["Si", 0.3333, 0.3333, 0.1132], ["Si", 0.5, 0.6667, 0.1132], ["Si", 0.5, 0.1667, 0.1132], ["Si", 0.6667, 0.5, 0.1132], ["Si", 0.8333, 0.8333, 0.1132], ["Si", 0.6667, 1.0, 0.1132], ["Si", 0.8333, 0.3333, 0.1132], ["Si", 0.0, 0.6667, 0.1132], ["Si", 0.0, 0.1667, 0.1132], ["C", 0.1667, 0.6667, 0.1273], ["C", 0.3333, 0.0, 0.1273], ["C", 0.1667, 0.1667, 0.1273], ["C", 0.3333, 0.5, 0.1273], ["C", 0.5, 0.8333, 0.1273], ["C", 0.5, 0.3333, 0.1273], ["C", 0.6667, 0.6667, 0.1273], ["C", 0.8333, 0.0, 0.1273], ["C", 0.6667, 0.1667, 0.1273], ["C", 0.8333, 0.5, 0.1273], ["C", 0.0, 0.8333, 0.1273], ["C", 0.0, 0.3333, 0.1273], ["Si", 0.1667, 0.6667, 0.1698], ["Si", 0.3333, 0.0, 0.1698], ["Si", 0.1667, 0.1667, 0.1698], ["Si", 0.3333, 0.5, 0.1698], ["Si", 0.5, 0.8333, 0.1698], ["Si", 0.5, 0.3333, 0.1698], ["Si", 0.6667, 0.6667, 0.1698], ["Si", 0.8333, 0.0, 0.1698], ["Si", 0.6667, 0.1667, 0.1698], ["Si", 0.8333, 0.5, 0.1698], ["Si", 0.0, 0.8333, 0.1698], ["Si", 0.0, 0.3333, 0.1698], ["C", 1.0, 0.5, 0.1838], ["C", 0.1667, 0.8333, 0.1838], ["C", 0.0, 0.0, 0.1838], ["C", 0.1667, 0.3333, 0.1838], ["C", 0.3333, 0.6667, 0.1838], ["C", 0.3333, 0.1667, 0.1838], ["C", 0.5, 0.5, 0.1838], ["C", 0.6667, 0.8333, 0.1838], ["C", 0.5, 1.0, 0.1838], ["C", 0.6667, 0.3333, 0.1838], ["C", 0.8333, 0.6667, 0.1838], ["C", 0.8333, 0.1667, 0.1838], ["Si", 1.0, 0.5, 0.2263], ["Si", 0.1667, 0.8333, 0.2263], ["Si", 0.0, 0.0, 0.2263], ["Si", 0.1667, 0.3333, 0.2263], ["Si", 0.3333, 0.6667, 0.2263], ["Si", 0.3333, 0.1667, 0.2263], ["Si", 0.5, 0.5, 0.2263], ["Si", 0.6667, 0.8333, 0.2263], ["Si", 0.5, 1.0, 0.2263], ["Si", 0.6667, 0.3333, 0.2263], ["Si", 0.8333, 0.6667, 0.2263], ["Si", 0.8333, 0.1667, 0.2263], ["C", 0.1667, 0.6667, 0.2405], ["C", 0.3333, 0.0, 0.2405], ["C", 0.1667, 0.1667, 0.2405], ["C", 0.3333, 0.5, 0.2405], ["C", 0.5, 0.8333, 0.2405], ["C", 0.5, 0.3333, 0.2405], ["C", 0.6667, 0.6667, 0.2405], ["C", 0.8333, 0.0, 0.2405], ["C", 0.6667, 0.1667, 0.2405], ["C", 0.8333, 0.5, 0.2405], ["C", 0.0, 0.8333, 0.2405], ["C", 0.0, 0.3333, 0.2405], ["H", 0.1667, 0.6667, 0.2646], ["H", 0.3333, 0.0, 0.2646], ["H", 0.1667, 0.1667, 0.2646], ["H", 0.3333, 0.5, 0.2646], ["H", 0.5, 0.8333, 0.2646], ["H", 0.5, 0.3333, 0.2646], ["H", 0.6667, 0.6667, 0.2646], ["H", 0.8333, 0.0, 0.2646], ["H", 0.6667, 0.1667, 0.2646], ["H", 0.8333, 0.5, 0.2646], ["H", 0.0, 0.8333, 0.2646], ["H", 0.0, 0.3333, 0.2646], ["O", 0.938, 0.536, 0.862], ["O", 0.2449, 0.1705, 0.8658], ["Ti", 0.1677, 0.6756, 0.6825], ["O", 0.8425, 0.872, 0.9164], ["Ti", 0.7611, 0.2574, 0.7865], ["N", 0.1637, 0.0066, 0.9178], ["O", 0.6418, 0.3196, 0.9642], ["O", 0.3308, 0.8485, 0.6981], ["O", 0.2949, 0.3421, 0.7077], ["O", 0.2583, 0.4167, 0.8672], ["O", 0.0038, 0.7363, 0.8106], ["Ti", 0.4549, 0.3318, 0.799], ["O", 0.4813, 0.6815, 0.7024], ["N", 0.4395, 0.6769, 0.8988], ["Ti", 0.0337, 0.5885, 0.8202], ["O", 0.0148, 0.3224, 0.8446], ["O", 0.0234, 0.5114, 0.6519], ["Ti", 0.612, 0.1227, 0.8908], ["N", 0.8338, 0.6749, 0.6552], ["Ti", 0.3621, 0.6767, 0.7903], ["O", 0.0028, 0.008, 0.9635], ["O", 0.4351, 0.6592, 0.8276], ["Ti", 0.6665, 0.5122, 0.6722], ["O", 0.4236, 0.872, 0.794], ["O", 0.5506, 0.5002, 0.8632], ["O", 0.3176, 0.1591, 0.653], ["Ti", 0.8284, 0.995, 0.6792], ["O", 0.5621, 0.2312, 0.8037], ["N", 0.9835, 0.1799, 0.7021], ["Ti", 0.3092, 0.9814, 0.9358], ["O", 0.1473, 0.5157, 0.7004], ["Ti", 0.4753, 0.0325, 0.8175], ["Ti", 0.1526, 0.2492, 0.8432], ["O", 0.7982, 0.6918, 0.8555], ["Ti", 0.7785, 0.0107, 0.8375], ["O", 0.9911, 0.4714, 0.9635], ["O", 0.1562, 0.8501, 0.9638], ["O", 0.8751, 0.2078, 0.7643], ["Ti", 0.9773, 0.3332, 0.9368], ["O", 0.8563, 0.3359, 0.7025], ["Ti", 0.4454, 0.7976, 0.9316], ["O", 0.8542, 0.1762, 0.6523], ["Ti", 0.9055, 0.3435, 0.8728], ["O", 0.2737, 0.296, 0.8119], ["O", 0.5056, 0.4776, 0.9641], ["Ti", 0.166, 0.1933, 0.6858], ["O", 0.4103, 0.5913, 0.76], ["O", 0.4621, 0.1557, 0.705], ["O", 0.4801, 0.9988, 0.6536], ["Ti", 0.5182, 0.3436, 0.9398], ["O", 0.6952, 0.0873, 0.8114], ["O", 0.842, 0.162, 0.9635], ["O", 0.6822, 0.0033, 0.7049], ["Ti", 0.0063, 0.354, 0.6796], ["Ti", 0.6275, 0.6726, 0.8315], ["Ti", 0.2731, 0.0204, 0.8657], ["O", 0.8167, 0.2758, 0.9134], ["O", 0.0696, 0.4717, 0.9028], ["Ti", 0.4063, 0.4838, 0.8904], ["O", 0.4588, 0.9686, 0.9628], ["O", 0.6331, 0.8492, 0.8552], ["O", 0.3481, 0.6712, 0.9626], ["Ti", 0.5532, 0.3061, 0.7303], ["O", 0.4757, 0.149, 0.9135], ["O", 0.6671, 0.3581, 0.6534], ["Ti", 0.5092, 0.8406, 0.6803], ["O", 0.5816, 0.5209, 0.8052], ["Ti", 0.4202, 0.7748, 0.8641], ["O", 0.3409, 0.3297, 0.9183], ["Ti", 0.7235, 0.5015, 0.8763], ["O", 0.5142, 0.5065, 0.6524], ["O", 0.7809, 0.1292, 0.8681], ["O", 0.6931, 0.316, 0.8691], ["O", 0.7752, 0.8288, 0.8125], ["Ti", 0.9487, 0.84, 0.8348], ["O", 0.1705, 0.5922, 0.7951], ["O", 0.091, 0.8698, 0.8627], ["O", 0.6679, 0.8596, 0.9627], ["Ti", 0.985, 0.8255, 0.6811], ["O", 0.1609, 0.8391, 0.6527], ["Ti", 0.114, 0.6597, 0.8919], ["O", 0.1664, 0.0176, 0.6969], ["O", 0.3328, 0.1686, 0.9635], ["O", 0.8532, 0.6985, 0.9638], ["O", 0.9786, 0.6899, 0.9107], ["O", 0.4341, 0.3129, 0.759], ["Ti", 0.7989, 0.997, 0.9335], ["O", 0.9759, 0.0451, 0.8392], ["O", 0.1552, 0.3196, 0.6536], ["O", 0.8751, 0.4308, 0.8039], ["Ti", 0.1612, 0.1698, 0.9339], ["O", 0.8629, 0.8695, 0.7011], ["N", 0.6583, 0.8602, 0.6544], ["Ti", 0.3348, 0.018, 0.6807], ["O", 0.1461, 0.3181, 0.9628], ["O", 0.3083, 0.0359, 0.8245], ["Ti", 0.8146, 0.1813, 0.7252], ["O", 0.628, 0.9788, 0.9155], ["O", 0.0317, 0.7059, 0.7013], ["Ti", 0.9742, 0.8281, 0.9346], ["O", 0.6802, 0.2563, 0.7486], ["N", 0.2982, 0.8231, 0.9109], ["O", 0.3378, 0.6975, 0.6533], ["N", 0.4716, 0.9914, 0.861], ["O", 0.6543, 0.4783, 0.9134], ["N", 0.6049, 0.4885, 0.7136], ["Ti", 0.4413, 0.5231, 0.7234], ["O", 0.2168, 0.69, 0.8544], ["O", 0.9977, 0.1685, 0.9181], ["O", 0.9917, 0.0011, 0.6528]]}, "structure_after_r2scan": {"lattice_angstrom": [[9.228, 5.328, 0.0], [-9.228, 5.328, 0.0], [0.0, 0.0, 44.496]], "sites_fractional": [["Si", 0.0037, 0.5034, 0.615], ["Si", 0.1669, 0.8358, 0.6151], ["Si", 0.9997, 0.0015, 0.6148], ["Si", 0.1667, 0.3326, 0.6161], ["Si", 0.3353, 0.6729, 0.6163], ["Si", 0.3323, 0.1678, 0.616], ["Si", 0.5024, 0.5028, 0.6158], ["Si", 0.6658, 0.8375, 0.6155], ["Si", 0.4986, 0.0018, 0.6162], ["Si", 0.6681, 0.3371, 0.6162], ["Si", 0.835, 0.6698, 0.6163], ["Si", 0.8366, 0.169, 0.6156], ["C", 0.1684, 0.6702, 0.6015], ["C", 0.3335, 0.0024, 0.6017], ["C", 0.1669, 0.168, 0.6016], ["C", 0.3338, 0.5025, 0.6033], ["C", 0.4998, 0.8366, 0.6013], ["C", 0.4997, 0.3343, 0.602], ["C", 0.6677, 0.67, 0.6019], ["C", 0.8341, 0.0019, 0.6011], ["C", 0.6676, 0.1689, 0.6031], ["C", 0.8355, 0.5023, 0.6019], ["C", 0.0008, 0.8355, 0.6016], ["C", 0.0023, 0.3359, 0.6015], ["Si", 0.1671, 0.6674, 0.5592], ["Si", 0.3334, 0.0003, 0.5593], ["Si", 0.1667, 0.1668, 0.5592], ["Si", 0.3333, 0.5005, 0.5599], ["Si", 0.4998, 0.8338, 0.5593], ["Si", 0.4998, 0.3332, 0.5595], ["Si", 0.6669, 0.6674, 0.5595], ["Si", 0.8333, 0.0, 0.5591], ["Si", 0.6667, 0.167, 0.5599], ["Si", 0.8336, 0.5003, 0.5595], ["Si", 0.9998, 0.8334, 0.5592], ["Si", 0.0004, 0.3336, 0.5593], ["C", 0.1667, 0.5, 0.5453], ["C", 0.3333, 0.8333, 0.5453], ["C", 0.1667, 1.0, 0.5453], ["C", 0.3333, 0.3333, 0.5453], ["C", 0.5, 0.6667, 0.5453], ["C", 0.5, 0.1667, 0.5453], ["C", 0.6667, 0.5, 0.5453], ["C", 0.8333, 0.8333, 0.5453], ["C", 0.6667, 1.0, 0.5453], ["C", 0.8333, 0.3333, 0.5453], ["C", 0.0, 0.6667, 0.5453], ["C", 0.0, 0.1667, 0.5453], ["Si", 0.1667, 0.5, 0.5027], ["Si", 0.3333, 0.8333, 0.5027], ["Si", 0.1667, 1.0, 0.5027], ["Si", 0.3333, 0.3333, 0.5027], ["Si", 0.5, 0.6667, 0.5027], ["Si", 0.5, 0.1667, 0.5027], ["Si", 0.6667, 0.5, 0.5027], ["Si", 0.8333, 0.8333, 0.5027], ["Si", 0.6667, 1.0, 0.5027], ["Si", 0.8333, 0.3333, 0.5027], ["Si", 0.0, 0.6667, 0.5027], ["Si", 0.0, 0.1667, 0.5027], ["C", 0.1667, 0.6667, 0.4885], ["C", 0.3333, 0.0, 0.4885], ["C", 0.1667, 0.1667, 0.4885], ["C", 0.3333, 0.5, 0.4885], ["C", 0.5, 0.8333, 0.4885], ["C", 0.5, 0.3333, 0.4885], ["C", 0.6667, 0.6667, 0.4885], ["C", 0.8333, 0.0, 0.4885], ["C", 0.6667, 0.1667, 0.4885], ["C", 0.8333, 0.5, 0.4885], ["C", 0.0, 0.8333, 0.4885], ["C", 0.0, 0.3333, 0.4885], ["Si", 0.1667, 0.6667, 0.4461], ["Si", 0.3333, 0.0, 0.4461], ["Si", 0.1667, 0.1667, 0.4461], ["Si", 0.3333, 0.5, 0.4461], ["Si", 0.5, 0.8333, 0.4461], ["Si", 0.5, 0.3333, 0.4461], ["Si", 0.6667, 0.6667, 0.4461], ["Si", 0.8333, 0.0, 0.4461], ["Si", 0.6667, 0.1667, 0.4461], ["Si", 0.8333, 0.5, 0.4461], ["Si", 0.0, 0.8333, 0.4461], ["Si", 0.0, 0.3333, 0.4461], ["C", 1.0, 0.5, 0.4321], ["C", 0.1667, 0.8333, 0.4321], ["C", 0.0, 0.0, 0.4321], ["C", 0.1667, 0.3333, 0.4321], ["C", 0.3333, 0.6667, 0.4321], ["C", 0.3333, 0.1667, 0.4321], ["C", 0.5, 0.5, 0.4321], ["C", 0.6667, 0.8333, 0.4321], ["C", 0.5, 1.0, 0.4321], ["C", 0.6667, 0.3333, 0.4321], ["C", 0.8333, 0.6667, 0.4321], ["C", 0.8333, 0.1667, 0.4321], ["Si", 1.0, 0.5, 0.3895], ["Si", 0.1667, 0.8333, 0.3895], ["Si", 0.0, 0.0, 0.3895], ["Si", 0.1667, 0.3333, 0.3895], ["Si", 0.3333, 0.6667, 0.3895], ["Si", 0.3333, 0.1667, 0.3895], ["Si", 0.5, 0.5, 0.3895], ["Si", 0.6667, 0.8333, 0.3895], ["Si", 0.5, 1.0, 0.3895], ["Si", 0.6667, 0.3333, 0.3895], ["Si", 0.8333, 0.6667, 0.3895], ["Si", 0.8333, 0.1667, 0.3895], ["C", 0.1667, 0.6667, 0.3754], ["C", 0.3333, 0.0, 0.3754], ["C", 0.1667, 0.1667, 0.3754], ["C", 0.3333, 0.5, 0.3754], ["C", 0.5, 0.8333, 0.3754], ["C", 0.5, 0.3333, 0.3754], ["C", 0.6667, 0.6667, 0.3754], ["C", 0.8333, 0.0, 0.3754], ["C", 0.6667, 0.1667, 0.3754], ["C", 0.8333, 0.5, 0.3754], ["C", 0.0, 0.8333, 0.3754], ["C", 0.0, 0.3333, 0.3754], ["H", 0.1667, 0.6667, 0.3513], ["H", 0.3333, 0.0, 0.3513], ["H", 0.1667, 0.1667, 0.3513], ["H", 0.3333, 0.5, 0.3513], ["H", 0.5, 0.8333, 0.3513], ["H", 0.5, 0.3333, 0.3513], ["H", 0.6667, 0.6667, 0.3513], ["H", 0.8333, 0.0, 0.3513], ["H", 0.6667, 0.1667, 0.3513], ["H", 0.8333, 0.5, 0.3513], ["H", 0.0, 0.8333, 0.3513], ["H", 0.0, 0.3333, 0.3513], ["Si", 0.9979, 0.4937, 0.9999], ["Si", 0.1621, 0.8301, 0.0004], ["Si", 0.9984, 0.9972, 0.0006], ["Si", 0.1634, 0.3294, 0.9997], ["Si", 0.3352, 0.664, 0.9997], ["Si", 0.3319, 0.1635, 0.0013], ["Si", 0.4995, 0.4959, 0.0013], ["Si", 0.6647, 0.833, 0.9996], ["Si", 0.4937, 0.9928, 0.9994], ["Si", 0.6631, 0.3278, 0.0003], ["Si", 0.8344, 0.667, 0.9997], ["Si", 0.8341, 0.1626, 0.0005], ["C", 0.1659, 0.6635, 0.0128], ["C", 0.3306, 0.9966, 0.0143], ["C", 0.1655, 0.1644, 0.014], ["C", 0.3315, 0.4962, 0.0136], ["C", 0.4987, 0.8308, 0.0143], ["C", 0.4985, 0.3295, 0.0153], ["C", 0.6659, 0.6659, 0.0133], ["C", 0.832, 0.9962, 0.0144], ["C", 0.6644, 0.161, 0.013], ["C", 0.8317, 0.4973, 0.0131], ["C", 0.9987, 0.8317, 0.0149], ["C", 0.9987, 0.3298, 0.0148], ["Si", 0.1666, 0.666, 0.0561], ["Si", 0.3328, 0.9994, 0.0567], ["Si", 0.1664, 0.1664, 0.0566], ["Si", 0.3326, 0.4992, 0.0564], ["Si", 0.4999, 0.833, 0.0565], ["Si", 0.4996, 0.3325, 0.0571], ["Si", 0.6667, 0.667, 0.0563], ["Si", 0.8329, 0.9991, 0.0567], ["Si", 0.666, 0.1653, 0.0561], ["Si", 0.833, 0.4995, 0.0561], ["Si", 0.9997, 0.8332, 0.0568], ["Si", 0.9998, 0.3326, 0.0567], ["C", 0.1667, 0.5, 0.0706], ["C", 0.3333, 0.8333, 0.0706], ["C", 0.1667, 1.0, 0.0706], ["C", 0.3333, 0.3333, 0.0706], ["C", 0.5, 0.6667, 0.0706], ["C", 0.5, 0.1667, 0.0706], ["C", 0.6667, 0.5, 0.0706], ["C", 0.8333, 0.8333, 0.0706], ["C", 0.6667, 1.0, 0.0706], ["C", 0.8333, 0.3333, 0.0706], ["C", 0.0, 0.6667, 0.0706], ["C", 0.0, 0.1667, 0.0706], ["Si", 0.1667, 0.5, 0.1132], ["Si", 0.3333, 0.8333, 0.1132], ["Si", 0.1667, 1.0, 0.1132], ["Si", 0.3333, 0.3333, 0.1132], ["Si", 0.5, 0.6667, 0.1132], ["Si", 0.5, 0.1667, 0.1132], ["Si", 0.6667, 0.5, 0.1132], ["Si", 0.8333, 0.8333, 0.1132], ["Si", 0.6667, 1.0, 0.1132], ["Si", 0.8333, 0.3333, 0.1132], ["Si", 0.0, 0.6667, 0.1132], ["Si", 0.0, 0.1667, 0.1132], ["C", 0.1667, 0.6667, 0.1273], ["C", 0.3333, 0.0, 0.1273], ["C", 0.1667, 0.1667, 0.1273], ["C", 0.3333, 0.5, 0.1273], ["C", 0.5, 0.8333, 0.1273], ["C", 0.5, 0.3333, 0.1273], ["C", 0.6667, 0.6667, 0.1273], ["C", 0.8333, 0.0, 0.1273], ["C", 0.6667, 0.1667, 0.1273], ["C", 0.8333, 0.5, 0.1273], ["C", 0.0, 0.8333, 0.1273], ["C", 0.0, 0.3333, 0.1273], ["Si", 0.1667, 0.6667, 0.1698], ["Si", 0.3333, 0.0, 0.1698], ["Si", 0.1667, 0.1667, 0.1698], ["Si", 0.3333, 0.5, 0.1698], ["Si", 0.5, 0.8333, 0.1698], ["Si", 0.5, 0.3333, 0.1698], ["Si", 0.6667, 0.6667, 0.1698], ["Si", 0.8333, 0.0, 0.1698], ["Si", 0.6667, 0.1667, 0.1698], ["Si", 0.8333, 0.5, 0.1698], ["Si", 0.0, 0.8333, 0.1698], ["Si", 0.0, 0.3333, 0.1698], ["C", 1.0, 0.5, 0.1838], ["C", 0.1667, 0.8333, 0.1838], ["C", 0.0, 0.0, 0.1838], ["C", 0.1667, 0.3333, 0.1838], ["C", 0.3333, 0.6667, 0.1838], ["C", 0.3333, 0.1667, 0.1838], ["C", 0.5, 0.5, 0.1838], ["C", 0.6667, 0.8333, 0.1838], ["C", 0.5, 1.0, 0.1838], ["C", 0.6667, 0.3333, 0.1838], ["C", 0.8333, 0.6667, 0.1838], ["C", 0.8333, 0.1667, 0.1838], ["Si", 1.0, 0.5, 0.2263], ["Si", 0.1667, 0.8333, 0.2263], ["Si", 0.0, 0.0, 0.2263], ["Si", 0.1667, 0.3333, 0.2263], ["Si", 0.3333, 0.6667, 0.2263], ["Si", 0.3333, 0.1667, 0.2263], ["Si", 0.5, 0.5, 0.2263], ["Si", 0.6667, 0.8333, 0.2263], ["Si", 0.5, 1.0, 0.2263], ["Si", 0.6667, 0.3333, 0.2263], ["Si", 0.8333, 0.6667, 0.2263], ["Si", 0.8333, 0.1667, 0.2263], ["C", 0.1667, 0.6667, 0.2405], ["C", 0.3333, 0.0, 0.2405], ["C", 0.1667, 0.1667, 0.2405], ["C", 0.3333, 0.5, 0.2405], ["C", 0.5, 0.8333, 0.2405], ["C", 0.5, 0.3333, 0.2405], ["C", 0.6667, 0.6667, 0.2405], ["C", 0.8333, 0.0, 0.2405], ["C", 0.6667, 0.1667, 0.2405], ["C", 0.8333, 0.5, 0.2405], ["C", 0.0, 0.8333, 0.2405], ["C", 0.0, 0.3333, 0.2405], ["H", 0.1667, 0.6667, 0.2646], ["H", 0.3333, 0.0, 0.2646], ["H", 0.1667, 0.1667, 0.2646], ["H", 0.3333, 0.5, 0.2646], ["H", 0.5, 0.8333, 0.2646], ["H", 0.5, 0.3333, 0.2646], ["H", 0.6667, 0.6667, 0.2646], ["H", 0.8333, 0.0, 0.2646], ["H", 0.6667, 0.1667, 0.2646], ["H", 0.8333, 0.5, 0.2646], ["H", 0.0, 0.8333, 0.2646], ["H", 0.0, 0.3333, 0.2646], ["O", 0.9902, 0.535, 0.857], ["O", 0.2622, 0.1533, 0.8678], ["Ti", 0.1699, 0.6693, 0.6821], ["O", 0.8487, 0.8613, 0.9169], ["Ti", 0.7835, 0.2429, 0.7851], ["N", 0.1614, 0.9905, 0.9189], ["O", 0.6409, 0.3152, 0.9639], ["O", 0.3341, 0.8441, 0.6977], ["O", 0.3017, 0.3356, 0.7075], ["O", 0.3055, 0.4183, 0.866], ["O", 0.0545, 0.7405, 0.808], ["Ti", 0.4705, 0.2981, 0.8008], ["O", 0.4876, 0.6762, 0.7017], ["N", 0.4766, 0.6817, 0.9003], ["Ti", 0.0559, 0.5744, 0.8161], ["O", 0.0356, 0.2984, 0.8467], ["O", 0.0252, 0.5076, 0.6519], ["Ti", 0.6405, 0.1258, 0.8936], ["N", 0.8362, 0.6712, 0.655], ["Ti", 0.3944, 0.6676, 0.7909], ["O", 0.9978, 0.9996, 0.9633], ["O", 0.4828, 0.6581, 0.8265], ["Ti", 0.6702, 0.5081, 0.6721], ["O", 0.4459, 0.8606, 0.7948], ["O", 0.5976, 0.5269, 0.8645], ["O", 0.3185, 0.1568, 0.6529], ["Ti", 0.8314, 0.9886, 0.6775], ["O", 0.594, 0.2157, 0.8044], ["N", 0.9883, 0.1726, 0.7011], ["Ti", 0.3123, 0.966, 0.936], ["O", 0.1515, 0.51, 0.6997], ["Ti", 0.5053, 0.0204, 0.8188], ["Ti", 0.1854, 0.2436, 0.8453], ["O", 0.8432, 0.6851, 0.8529], ["Ti", 0.8234, 0.0281, 0.8401], ["O", 0.9961, 0.4716, 0.9634], ["O", 0.1531, 0.8367, 0.9635], ["O", 0.8936, 0.1928, 0.7627], ["Ti", 0.9967, 0.3389, 0.9375], ["O", 0.8586, 0.3257, 0.7022], ["Ti", 0.4686, 0.7925, 0.9337], ["O", 0.8567, 0.1716, 0.652], ["Ti", 0.9389, 0.3495, 0.8743], ["O", 0.2927, 0.2757, 0.8125], ["O", 0.5023, 0.481, 0.9647], ["Ti", 0.1751, 0.1899, 0.6847], ["O", 0.4385, 0.5837, 0.76], ["O", 0.4696, 0.1509, 0.7044], ["O", 0.4816, 0.9958, 0.6532], ["Ti", 0.5125, 0.346, 0.9423], ["O", 0.729, 0.0783, 0.8112], ["O", 0.8501, 0.1585, 0.9638], ["O", 0.6852, 0.9951, 0.7039], ["Ti", 0.0087, 0.3487, 0.6791], ["Ti", 0.6651, 0.6537, 0.8289], ["Ti", 0.3155, 0.0188, 0.8684], ["O", 0.8303, 0.2685, 0.9144], ["O", 0.0843, 0.4624, 0.9033], ["Ti", 0.4467, 0.4871, 0.8919], ["O", 0.464, 0.9693, 0.9627], ["O", 0.6869, 0.8512, 0.8531], ["O", 0.3559, 0.6682, 0.963], ["Ti", 0.5671, 0.293, 0.7308], ["O", 0.4656, 0.1195, 0.9074], ["O", 0.67, 0.3559, 0.653], ["Ti", 0.5128, 0.8363, 0.6803], ["O", 0.6005, 0.4886, 0.8061], ["Ti", 0.475, 0.7743, 0.8632], ["O", 0.3432, 0.3193, 0.9183], ["Ti", 0.7699, 0.5267, 0.8828], ["O", 0.5187, 0.5044, 0.6525], ["O", 0.7991, 0.1332, 0.8694], ["O", 0.7364, 0.3452, 0.8734], ["O", 0.82, 0.7978, 0.8074], ["Ti", 0.9785, 0.8321, 0.83], ["O", 0.204, 0.569, 0.7968], ["O", 0.143, 0.8447, 0.8648], ["O", 0.6631, 0.8504, 0.9624], ["Ti", 0.9879, 0.8205, 0.681], ["O", 0.1632, 0.8361, 0.6526], ["Ti", 0.1521, 0.6878, 0.8856], ["O", 0.1703, 0.0125, 0.6965], ["O", 0.3336, 0.1642, 0.9635], ["O", 0.8516, 0.6865, 0.9634], ["O", 0.9487, 0.6571, 0.9064], ["O", 0.4463, 0.2779, 0.761], ["Ti", 0.8199, 0.9965, 0.9348], ["O", 0.0048, 0.0302, 0.8387], ["O", 0.1587, 0.3162, 0.6534], ["O", 0.9001, 0.4255, 0.799], ["Ti", 0.1671, 0.1581, 0.9341], ["O", 0.8641, 0.8637, 0.7001], ["N", 0.6592, 0.8564, 0.6539], ["Ti", 0.3384, 0.0122, 0.6804], ["O", 0.1498, 0.317, 0.9626], ["O", 0.3483, 0.0445, 0.8268], ["Ti", 0.8251, 0.1692, 0.724], ["O", 0.6454, 0.9797, 0.9168], ["O", 0.0334, 0.6996, 0.7008], ["Ti", 0.9741, 0.8065, 0.9336], ["O", 0.6906, 0.2349, 0.7485], ["N", 0.3047, 0.8113, 0.9128], ["O", 0.339, 0.6945, 0.653], ["N", 0.5099, 0.9818, 0.8613], ["O", 0.6319, 0.4713, 0.9138], ["N", 0.6093, 0.4754, 0.714], ["Ti", 0.4525, 0.5171, 0.7219], ["O", 0.2736, 0.6866, 0.8561], ["O", 0.0052, 0.1587, 0.918], ["O", 0.9944, 0.997, 0.6523]]}, "definitions": "The barrier for holes is the channel's valence edge less the insulator's, and that for electrons is the insulator's conduction edge less the channel's. By our own rule, the glass's valence edge passes over one filled level for every 20 anions, which in oxides usually puts it 0.2 to 0.7 eV under the highest, and with nitrogen can put it further. Its conduction edge passes over up to as many empty levels that are spread over fewer than ten atoms.", "run_times": ["r²SCAN and HSE06 on the channel's crystal (8 atoms): 8 s on 16 vCPUs (Intel Xeon).", "melt, quench and vibrations of the glass with PET-MAD, 6 runs (105 atoms): 2,280 to 2,873 s each on 4 vCPUs (AMD EPYC).", "r²SCAN relaxation of the glass in the DFT code, 6 runs (105 atoms): 161 to 489 s each on 16 vCPUs (AMD EPYC).", "levels of the glass in the DFT code, once with HSE06 and twice with dielectric-dependent PBE0, 6 runs (105 atoms): 326 to 529 s each on 16 vCPUs (AMD EPYC, Intel Xeon).", "melt and quench of the insulator on the channel with PET-MAD, 10 runs (278 atoms): 992 to 1,793 s each on 16 vCPUs (AMD EPYC, Intel Xeon).", "r²SCAN relaxation of the stack in the DFT code, 10 runs (374 atoms): 241 to 903 s each on 16 vCPUs (AMD EPYC, Intel Xeon)."]}